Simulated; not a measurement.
{"formula": "YNi3Ga2", "space_group": "Cmmm", "property": "relaxed structure and formation energy", "method": {"name": "r²SCAN", "program": "dft", "known_error": "On alloys and other crystals with few anions or none in our tests, it missed measured formation enthalpies by 0.05 eV per atom and volumes by 1.5% on average. Its competing phases and elements may have used any of our builds. Put on one zero, their energies agreed within 0.13 meV per atom in nine of ten, but about one magnetic run in fifty ended in another state."}, "notes": ["A learned potential took the relaxation's first steps, and DFT finished it. No distortion of lower symmetry was looked for, except any that an order of spins or orbitals brings, so the crystal may be unstable against one.", "The hull is built from a list of measured and predicted phases of these elements, in the same method. Most of those were relaxed by a learned potential and then loosely by DFT, which in a few left the potential's cell as it was.", "In our tests the cohesive energies of 22 transition metals missed by 0.4 eV per atom on average, and a compound carries its elements' errors in proportion.", "The states at the Fermi level are averaged over about 0.1 eV.", "A label such as Ni1 counts that element's sites, in the structure's order.", "The formation energy is relative to hcp Y (ferromagnetic in r²SCAN, unlike the real metal; the moments lower that metal by about 40 meV per Y atom), ferromagnetic fcc Ni and α-Ga."], "caution": "Some of these results are doubtful; see the notes after them.", "values": {"formation_energy_eV_per_atom": -0.534, "energy_above_hull_meV_per_atom": 33, "cohesive_energy_eV_per_atom": 4.49, "band_gap_eV": 0.0, "states_at_fermi_level_per_eV_per_atom": 0.72, "unenhanced_sommerfeld_coefficient_mJ_per_K2_per_mol_of_atoms": 1.69, "density_g_per_cm3": 7.69, "volume_Å3_per_atom": 14.56, "magnetic_order": "none", "dimensions_of_bonding": 3, "is_polar": false, "nearest_neighbours_Å": {"Ni–Ni": 2.46, "Ni–Ga": 2.48, "Y–Ni": 2.85}, "neighbours": {"Y": "10 Ni (2 at 2.85, 4 at 2.92 and 4 at 3.24 Å) and 8 Ga at 3.19 Å", "Ni1": "4 Ni at 2.46 Å, 4 Ga at 2.49 Å and 4 Y at 3.24 Å [icosahedron]", "Ni2": "5 Ni (2 at 2.46, 1 at 2.84 and 2 at 2.92 Å), 4 Ga at 2.48 Å and 3 Y (1 at 2.85 and 2 at 2.92 Å)", "Ga": "6 Ni (4 at 2.48 and 2 at 2.49 Å), 2 Ga at 2.55 Å and 4 Y at 3.19 Å [icosahedron]"}, "lowest_mixture_of_other_formulas": [{"formula": "Y2Ni5Ga5", "space_group": "Pm", "share_of_atoms": 0.667, "formation_energy_eV_per_atom": -0.579, "structure_is_by_analogy": true}, {"formula": "YNi4Ga", "space_group": "Cmmm", "share_of_atoms": 0.333, "formation_energy_eV_per_atom": -0.466, "structure_is_by_analogy": true}], "energy_above_that_mixture_meV_per_atom": 8}, "measured": ["Measured on YGa2Ni3 (P6/mmm): volume 14.99 Å³/atom (diffraction)."], "structure": {"cell": {"a": 5.099, "b": 8.547, "c": 4.008}, "sites": [["Y", "2a", 0, 0, 0], ["Ni", "2c", 0.5, 0, 0.5], ["Ni", "4i", 0, 0.3337, 0], ["Ga", "4f", 0.25, 0.25, 0.5]], "relaxed_in": "r²SCAN", "before_relaxation": {"source": "a guess, made by putting other elements into another crystal's structure, and relaxing or resizing it with learned potentials", "space_group": "Cmmm", "cell": {"a": 5.124, "b": 8.491, "c": 4.007}, "sites": [["Y", "2a", 0, 0, 0], ["Ni", "2c", 0.5, 0, 0.5], ["Ni", "4i", 0, 0.3328, 0], ["Ga", "4f", 0.25, 0.25, 0.5]]}}, "notes_on_the_results": {"notes": ["The crystal lies 33 meV per atom above another structure of this formula, one built by analogy with a form of TbNi₃Ga₂, in space group P-62m. That structure has a formation energy of −0.566 eV per atom and 14.8 Å³ per atom, and is listed with 18 atoms in its primitive cell. On its own mesh of k-points, that structure's gap is zero in r²SCAN.", "Another structure of this formula, a measured one (COD 1523637) in space group P6/mmm, lies 19 meV per atom below the crystal.", "The relaxed crystal is itself among the listed phases, one built by analogy with a form of CeNi₃Ga₂.", "No lower state came from starting with parallel or opposed spins. The first, coarse run had moments, which died in the relaxation."]}, "run_times": {"relaxation_and_ground_state": ["The learned potential PET-OMat, first guess at the structure, which DFT may not use (6 atoms): 8 s on 4 vCPUs (AMD EPYC).", "r²SCAN single point, 16 runs: from 7 s (6 atoms, 96 k-points, spin-polarised) to 30 s (12 atoms, 180 k-points, spin-polarised, light settings) on 4 vCPUs (Intel Xeon), summing to 5.0 min.", "r²SCAN single point (12 atoms, 180 k-points, spin-polarised, light settings): 8 s on 16 vCPUs (Intel Xeon).", "r²SCAN relaxation, 3 runs (6 atoms): from 9 s (960 k-points, 4 steps) to 18 s (420 k-points, spin-polarised, 5 steps) on 16 vCPUs (Intel Xeon), summing to 41 s.", "r²SCAN single point with band energies (6 atoms, 504 k-points, bands at 393 k-points): 13 s on 16 vCPUs (Intel Xeon).", "Together these used 37 vCPU-minutes."]}}